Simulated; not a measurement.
{"formula": "C11H7NO6", "space_group": "P-1", "property": "orbital make-up of the electronic states", "method": {"name": "r²SCAN+rVV10, with Löwdin's projections of the states", "program": "our DFT code", "known_error": "In our tests on 61 crystals, our DFT code and VASP agreed within 0.05 eV on a centre and 1 point on a share nine times in ten, but another choice of orbitals often changes a share by 10 to 60% of itself, and typically moves a centre by 0.1 eV, or by 0.3 for an early metal's d and 0.7 for a metal's p."}, "notes": ["Our DFT code projects the states on free atoms' orbitals, made orthogonal by Löwdin's method, and our own script averages over energy, so counts and shares are approximate.", "A shell's centre is the mean energy of the middle 80% of its filled states, over all its element's atoms, and its marks are the means around their 10% and 90% points. Its count includes its share of the bonds, so a formally empty shell has one too.", "What a shell has below the lowest energy that is counted, as in the 2s bands of N, O and F, is left out, so its count can be short.", "Energies are from the valence-band top, and states are counted down to −12 eV. A shell may have gaps between its marks, so its centre is a mean and needn't be a level. Weight in a distant band can pull a mark far out, and the centre too.", "The shares of the highest filled and the lowest empty state are means over any states that are degenerate with them. Those within 0.3 eV can differ, since a flatter band nearby can outweigh that state.", "The rest of the states lies in shells that aren't named, such as most elements' outer s, or in no orbital, as between the atoms.", "The remaining notes are on the crystal's structure and ground state.", "In a crystal of molecules, the gap in r²SCAN+rVV10 was typically 35 to 45% narrower than by G₀W₀ in our tests."], "structure": {"cell": {"a": 7.27, "b": 7.832, "c": 10.051, "alpha": 72.13, "beta": 70.84, "gamma": 67.64}, "sites": [["C", "2i", 0.0026, 0.2453, 0.2396], ["C", "2i", 0.0383, 0.3877, 0.7444], ["C", "2i", 0.0849, 0.533, 0.1428], ["C", "2i", 0.1214, 0.6808, 0.6307], ["C", "2i", 0.1477, 0.4948, 0.6249], ["C", "2i", 0.2088, 0.7998, 0.5134], ["C", "2i", 0.2222, 0.6226, 0.0196], ["C", "2i", 0.2668, 0.4382, 0.4944], ["C", "2i", 0.3202, 0.7393, 0.386], ["C", "2i", 0.3385, 0.8879, 0.9282], ["C", "2i", 0.3482, 0.5576, 0.3758], ["H", "2i", 0.0433, 0.2481, 0.745], ["H", "2i", 0.189, 0.939, 0.5246], ["H", "2i", 0.3066, 0.908, 0.8252], ["H", "2i", 0.2943, 1.0218, 0.9595], ["H", "2i", 0.3859, 0.8329, 0.295], ["H", "2i", 0.437, 0.5058, 0.2782], ["H", "2i", 0.4997, 0.8099, 0.9245], ["O", "2i", 0.0269, 0.0933, 0.2196], ["O", "2i", 0.1024, 0.3602, 0.1304], ["O", "2i", 0.2135, 0.7845, 0.0404], ["O", "2i", 0.3198, 0.12, 0.586], ["O", "2i", 0.3309, 0.2239, 0.3582], ["O", "2i", 0.3271, 0.5525, 0.9162], ["N", "2i", 0.3083, 0.2474, 0.4786]], "relaxed_in": "r²SCAN+rVV10", "starting_structure": "a measured one from the Crystallography Open Database"}, "values": {"filled_shells": {"C 2p": {"electrons_per_atom": 2.6, "centre_eV": -5.19, "lower_mark_eV": -9.7, "upper_mark_eV": -1.4}, "H 1s": {"electrons_per_atom": 0.7, "centre_eV": -5.4, "lower_mark_eV": -9.5, "upper_mark_eV": -2.7}, "O 2p": {"electrons_per_atom": 4.4, "centre_eV": -3.78, "lower_mark_eV": -8.1, "upper_mark_eV": -1.1}, "N 2p": {"electrons_per_atom": 1.9, "centre_eV": -7.96, "lower_mark_eV": -9.0, "upper_mark_eV": -6.4}}, "shares_within_0.3_eV_of_the_valence_band_top_percent": {"C 2p": 72, "O 2p": 26, "H 1s": 1, "the rest": 1}, "shares_within_0.3_eV_of_the_conduction_band_bottom_percent": {"O 2p": 39, "C 2p": 37, "N 2p": 21, "the rest": 2}, "shares_of_the_highest_filled_state_percent": {"C 2p": 72, "O 2p": 26, "the rest": 1}, "shares_of_the_lowest_empty_state_percent": {"O 2p": 40, "C 2p": 36, "N 2p": 22, "the rest": 2}}, "ground_state": {"method": "r²SCAN+rVV10", "program": "our DFT code", "energy_above_hull_meV_per_atom": 374, "magnetic_order": "none"}, "notes_on_the_results": {"notes": ["The remaining notes are on the crystal's structure and ground state.", "Its volume ends 6% smaller than in the measured structure from which it began. The calculation leaves out thermal and zero-point expansion."]}, "run_times": {"this_property": ["Our DFT code, r²SCAN+rVV10 single point with density of states (50 atoms, 48 k-points, 432-point k-mesh for the density of states): 1.9 min on 16 vCPUs (AMD EPYC)."]}}